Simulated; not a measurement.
{"formula": "Tl2GaF8", "space_group": "C2/m", "property": "optical response and colour of a metal", "method": {"name": "r²SCAN", "program": "dft", "known_error": "In our tests on 21 metals, its reflectance near 633 nm missed the measured one by 4 percentage points in the median, but by 19 to 28 in copper, TiN and AuAl₂, and in an earlier test by 38 in VN."}, "notes": ["The spectrum is that of independent particles, without local fields or spin–orbit coupling. The free electrons' damping isn't calculated, but taken as 0.1 eV. The transitions between bands are smeared by 0.1 eV, and their lifetimes, which would smooth peaks and dips, are left out.", "A reflectance is a flat surface's at normal incidence, and the colour is that of its mirror reflection in daylight. They and ε are means over polarisations. The film is free-standing and has that mean ε, and the sunlight is AM1.5G. The sphere is far smaller than the wavelength, and a value for a range is a mean over photon energy. The dip is the lowest clear local minimum from 390 to 750 nm, and its place is only rough.", "The lowest plasmon is taken as the first energy at which ε₁ rises through zero with an ε₂ under 2, or under 5 if that zero is sharp. The strongest peak of energy loss can lie far higher."], "caution": "The crystal's structure or ground state is in some doubt; see the notes after the results.", "values": {"unscreened_plasma_energy_of_free_electrons_eV": 2.27, "least_unscreened_plasma_energy_over_polarisations_eV": 1.54, "polarisation_of_plasmon_and_onset": "in the direction in which the crystal conducts best", "lowest_plasmon_eV": 1.91, "interband_onset_eV": 4.52, "width_of_clear_window_above_plasmon_eV": 2.6, "reflectance_percent": {"450 nm": 4, "550 nm": 2, "633 nm": 7, "650 nm": 13}, "permittivity_at_633_nm": {"ε1": 1.0, "ε2": 0.09}, "dip_in_reflectance": {"wavelength_nm": 560, "reflectance_percent": 2}, "interband_ε2": {"0.5 eV": 4.0, "0.75 eV": 7.9, "1 eV": 2.0, "1.25 eV": 0.53, "1.5 eV": 0.17, "2 eV": 0.02, "3 eV": 0.0, "5 eV": 1.8}, "colour_CIELAB": {"L*": 19, "a*": 19, "b*": -6, "C*": 20}, "sunlight_absorbed_by_an_opaque_piece_percent": 68, "daylight_through_a_10_nm_film_percent": 99, "width_of_hyperbolic_range_eV": 0.4, "absorption_of_a_small_sphere_in_water_um2_per_um3": {"400 to 700 nm": 0.58, "700 to 1350 nm": 28}, "mean_interband_ε2_from_800_to_2500_nm": 3.0}, "structure": {"cell": {"a": 9.418, "b": 7.208, "c": 4.581, "beta": 109.12}, "sites": [["Tl", "4i", 0.3319, 0, 0.6356], ["Ga", "2a", 0, 0, 0], ["F", "4i", 0.1215, 0, 0.7573], ["F", "4i", 0.4113, 0, 0.1984], ["F", "8j", 0.1339, 0.1825, 0.256]], "relaxed_in": "r²SCAN", "starting_structure": "a calculated one from the Alexandria database"}, "ground_state": {"method": "r²SCAN", "program": "dft", "energy_above_hull_meV_per_atom": 66, "magnetic_order": "none"}, "notes_on_the_results": {"notes": ["The free electrons' plasma energy is 2.27 eV (3.2 at 3° from c, 1.7 nearly perpendicular to the bc plane and 1.5 along b). The plasmon is given for light polarised in the direction in which the crystal conducts best. With the transitions between bands, the lowest plasmon lies at 1.91 eV, where that polarisation's ε₁ rises through zero and ε₂, with the free electrons' part, is 0.15.", "Up to 8 eV, the mean ε₂ of the transitions between bands has local peaks of 8.0 at 0.7 eV and 2.4 at 5.2 eV. For light polarised in the direction in which the crystal conducts best, the ε₂ of the transitions between bands first reaches 1 at 4.52 eV. It stays under 1 from the plasmon up to 4.52 eV, which is a clear window of 2.60 eV.", "At 633 nm, by axis, ε is 0.13 + 0.14i at 7° from c, 1.3 + 0.08i nearly perpendicular to the bc plane and 1.7 + 0.05i along b. Depending on the polarisation, the reflectance runs from 1 to 20%, a contrast of 19 points.", "Between 0.5 and 5 eV, a small sphere of it in water absorbs with its most prominent peak at 1.29 eV, where its cross-section for each volume is 84 μm² per μm³ and ε is −3.5 + 0.63i for the polarisation that absorbs most. The sphere's plasmon needs ε₁ near −3.5 and a small ε₂.", "From 1.46 eV to 1.86 eV the crystal is hyperbolic: ε₁ is negative for one polarisation and positive for another, and in both larger in size than ε₂. The loss matters least at 1.58 eV, where ε is −1.4 + 0.30i at 10° from c and 0.78 + 0.16i along b. Its lower end is set by the positive ε₁, and just beyond it ε is 0.27 + 0.27i along b. Its upper end is set by the negative ε₁, and just beyond it ε is −0.15 + 0.17i at 8° from c.", "The remaining notes are on the crystal's structure and ground state.", "The ground state's Fermi level lies about 1.9 eV above a gap of about 1.6 eV, with 1 electron between them for every 11 atoms.", "In our runs, under 1% of the halogen-rich crystals that began from a measured structure were metals without moments. So the real crystal may distort, split its valences or take moments, and have a gap, though HSE06 seldom opened one in such a metal's own structure."]}, "run_times": {"this_property": ["r²SCAN single point with independent-particle optics (11 atoms, 384 k-points, 192-point k-mesh for the optics, 95 bands, k·p interpolation between the k-points): 24 s on 16 vCPUs (Intel Xeon)."]}}